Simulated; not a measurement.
{"material": "amorphous Si₆₈Al₃₂ oxynitride with 49% N", "nominal_atomic_percent": {"Al": 12.91, "N": 29.23, "O": 30.42, "Si": 27.44}, "how_its_cells_were_made": "The learned potential PET-MAD-S 1.6 cooled 6 melts of about 99 atoms (starting temperature 3700 to 4300 K) at 81 to 94 K/ps, with its pressure corrected to DFT's, to 45% of their starting temperature, and then to 300 K in a few ps. VASP, in r²SCAN+rVV10 without spin, then relaxed each glass's atoms and volume at 0 K. Springs kept the hot anions from pairing. So fast a quench leaves more disorder than a real glass has, and the composition may really crystallise or unmix.", "cell": "Number 1 of 6. One cell's values scatter about the glass's.", "atoms_in_the_cell": {"Al": 13, "N": 29, "O": 30, "Si": 27}, "structure": {"method": "A learned potential's quench, last relaxed in r²SCAN+rVV10 by our DFT code.", "cubic_cell_side_angstrom": 10.459, "positions_angstrom": {"Al": [[3.02, 9.48, 6.18], [8.53, 7.96, 0.06], [7.67, 1.01, 2.25], [0.83, 9.49, 1.97], [10.09, 5.81, 5.89], [8.99, 3.58, 7.41], [5.38, 7.15, 6.46], [0.85, 2.28, 1.82], [4.53, 5.38, 3.61], [7.79, 8.98, 5.9], [0.63, 4.14, 10.32], [3.4, 3.6, 5.34], [9.75, 4.8, 2.77]], "N": [[3.75, 0.08, 0.03], [3.76, 0.01, 7.54], [6.21, 6.74, 8.08], [9.19, 6.1, 4.19], [5.15, 3.44, 4.71], [8.57, 6.49, 9.48], [7.7, 3.02, 6.12], [0.31, 3.99, 5.98], [10.28, 8.53, 3.2], [7.11, 4.96, 0.82], [6.94, 1.41, 3.84], [1.43, 0.7, 2.4], [5.88, 0.45, 8.74], [2.11, 8.43, 1.14], [0.95, 7.0, 5.3], [3.35, 5.4, 4.99], [2.91, 3.35, 7.11], [0.3, 10.39, 9.64], [8.39, 0.22, 6.12], [1.62, 5.93, 10.44], [1.41, 7.93, 8.9], [3.95, 5.36, 9.02], [1.84, 5.84, 7.39], [2.3, 2.52, 4.32], [6.11, 6.23, 3.11], [6.55, 5.69, 5.61], [3.61, 7.76, 6.3], [0.85, 5.86, 2.66], [4.25, 1.12, 2.88]], "O": [[8.6, 10.06, 2.08], [3.85, 7.75, 9.59], [8.43, 3.77, 9.09], [0.1, 2.34, 0.15], [4.11, 2.47, 9.25], [7.51, 9.13, 9.87], [9.83, 1.77, 7.84], [8.19, 2.5, 1.55], [8.52, 7.86, 7.0], [7.91, 7.55, 1.74], [10.41, 3.16, 3.23], [10.14, 8.2, 0.6], [0.6, 3.9, 8.62], [8.86, 5.42, 7.12], [4.65, 9.05, 1.7], [9.66, 4.73, 0.83], [0.58, 9.92, 6.95], [5.83, 1.03, 6.09], [0.07, 1.43, 5.27], [7.68, 8.53, 4.22], [3.63, 5.48, 2.09], [5.74, 7.02, 0.34], [8.31, 1.13, 9.84], [1.76, 3.75, 1.25], [6.06, 8.96, 6.48], [5.53, 3.88, 7.43], [5.69, 3.16, 2.18], [7.91, 4.34, 3.26], [2.69, 10.21, 4.68], [6.3, 0.57, 0.99]], "Si": [[7.03, 0.18, 9.9], [0.69, 2.83, 4.73], [9.87, 1.31, 9.51], [3.57, 8.84, 0.45], [8.41, 4.95, 10.17], [0.27, 7.02, 3.77], [6.28, 4.01, 5.99], [5.46, 10.37, 7.18], [2.11, 5.35, 1.66], [2.63, 0.97, 3.61], [4.12, 3.77, 8.23], [1.47, 4.18, 7.28], [2.48, 6.39, 8.88], [4.71, 0.22, 1.49], [1.08, 7.59, 0.11], [2.49, 6.53, 5.89], [7.33, 1.45, 5.52], [5.12, 6.59, 9.36], [8.63, 8.68, 2.93], [7.94, 6.64, 7.91], [0.78, 9.38, 8.49], [7.18, 3.68, 1.91], [9.94, 0.67, 6.54], [5.45, 2.22, 3.53], [6.6, 6.44, 1.54], [7.44, 5.79, 4.15], [4.19, 0.84, 9.02]]}}, "density": {"method": "The volume that VASP's r²SCAN+rVV10 gave after the learned potential's quench.", "known_error": "It was 4% from the measured density (root mean square) in 45 oxide glasses and dense films.", "g_per_cm3": 2.9}, "thermal_conductivity": {"method": "Calculated by the harmonic theory of Allen and Feldman, in r²SCAN+rVV10 without spin, by our plane-wave PAW DFT code. That relaxed the cell's atoms again at its volume, to 0.003 eV/Å, and found its force constants by perturbation theory, at 500 eV and Γ. They were interpolated to 4×4×4 wavevectors, with the long-ranged forces of the Born charges. A mode's diffusivity sums its couplings to the others by the heat flux, and we gave that sum's delta function a Gaussian's standard deviation of 1.7 meV, which is four spacings of the lower half of the modes. The modes have Bose–Einstein statistics, and the structure is frozen at every temperature. Anharmonicity, the long free paths of sound waves, any electrons' heat and a film's interfaces are left out.", "known_error": "It usually reads low, and it failed its check on films. For about 55 bulk oxide glasses at room temperature, it gave a median 0.8 of the measured value, and 0.65 to 1.1 for eight in ten. About a quarter of those were measured as diffusivities, which we multiplied by our own heat capacities. For 19 oxide and nitride films the median was 0.8 too, but that range was 0.5 to 1.6, and it predicted the changes between one laboratory's films no better than assuming none. In–Zn and In–Ga–Zn oxides read 0.45 to 0.75, and no oxide of Hf or Zr could be checked. Other temperatures are nearly unchecked, and the cold values can be much lower still, as Si₃N₄'s was at 100 K.", "cautions": ["Some of these results are doubtful; see the notes after them."], "at_300_k_w_per_m_k": 1.27, "along_x_y_and_z_at_300_k_w_per_m_k": [1.15, 1.26, 1.39], "by_temperature_w_per_m_k": {"100 K": 0.503, "150 K": 0.782, "200 K": 0.993, "250 K": 1.15, "300 K": 1.27, "400 K": 1.42, "500 K": 1.52, "600 K": 1.58}, "notes_on_the_results": {"cautions": ["In this cell, halving or doubling the Gaussian changes the value at 100 K by 10%."]}}, "dielectric_response": {"method": "Perturbation theory in r²SCAN+rVV10 by our DFT code, on a shifted 2×2×2 mesh, with the ions' part from the harmonic modes at Γ. One soft mode can dominate that part in a cell.", "known_error": "These weren't themselves checked against measurements. In 356 oxide cells both constants were a median 2% above those of a method in VASP, whose static constant erred by about 25% against measured oxides. That one was 1.6 to 1.8 times too high for five of nine films with much La or Zr, and only 0.4 to 0.6 of the four highest measured constants, those of Nb₂O₅, SrTa₂O₆, LaLuO₃ and a bismuth borate.", "electronic_dielectric_constant": 3.28, "static_dielectric_constant": 7.61, "mean_born_charges_e": {"Al": 2.83, "N": -2.24, "O": -1.93, "Si": 3.19}}, "run_times": ["r²SCAN+rVV10 relaxation, perturbation theory with a field and Allen–Feldman sums in our DFT code (99 atoms): 330 s on 16 vCPUs (AMD EPYC)."]}